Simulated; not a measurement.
{"film": "amorphous In–Ga–Zn oxide (In:Ga:Zn = 2:2:1)", "defect": "one added H", "method": "Plane-wave PAW DFT in VASP 6.6.1, with the potentials In_d, Ga_d_GW, Zn, O and H, at 450 eV, in a periodic amorphous cell of about 72 metal atoms, made self-consistent at the one k-point (¼, ¼, ¼). Each run begins with a rough one in PBEsol, which in a charged cell gives a BRMIX warning, as it starts from neutral atoms. Every run is a single point at a structure that r²SCAN relaxed in our DFT code, in a cell that a learned potential had quenched. A defect's structure is a minimum from a search about one site. It needn't be the lowest there, nor its charge the stable one. The cell has one defect for about 100 O, and a uniform background cancels any charge. Its O are matched to the perfect film's by the least movement, which also names any vacant site, and a distance from the defect is from the nearest of that site and its H. r²SCAN and LAK are meta-GGAs, and HSE06 is a screened hybrid. A quadrupole coupling, as NMR sees it, is C_Q = eQV_zz/h, where V_zz is the largest principal value in size of the electric field gradient at the nucleus, with the atoms at rest and no spin. η is that tensor's asymmetry, from 0 to 1, and near 1 the sign of C_Q means little. Q is 2.85783 for ²H, −25.58 for ¹⁷O, 772 for ¹¹⁵In, 107 for ⁷¹Ga and 122 for ⁶⁷Zn, in mb (Pyykkö, Mol. Phys. 116, 1328, 2018), the last good to 8%. The cores are frozen, so their polarisation is left out. The atoms described are any H, any hydroxyl's O, the nearest metal to any H on metal and, where electrons are trapped, the nearby metal or pair of metals whose spheres gain most s electrons in r²SCAN. Beside an H, those must also match the metals that hold the electrons in our DFT code. If that leaves no O or no metal, the most changed one is added, which is that within 4 Å whose 1s level the defect moves most, up or down. In, Ga and Zn count as bonded to O within 2.65, 2.35 and 2.5 Å, and to H within 2.45, 2.2 and 2.25, and H to O within 1.3.", "film's_making": "The film is modelled by 8 cubic, periodic and stoichiometric cells of 168 atoms, with no surface and no hydrogen of their own. A learned potential cooled each from a melt, at 10 K/ps from 1,900 to 700 K, at no pressure. r²SCAN relaxed the cells to zero pressure, though a cube keeps a shear stress of about 1 GPa, and aged them: it put a vacancy (neutral, and +2) or a proton at each O, or a hydride beside each metal atom, relaxed, undid that and relaxed again, and kept any form that was over 0.04 eV lower with no O–O or metal–metal bond. A wider search can still find lower ones. A sputtered or ALD film isn't made so, and its structure may differ.", "known_errors": "Against PySCF's r²SCAN with all electrons in 11 small molecules, the gradients at In, Ga and Zn were on average 10 to 12% too small with the usual potentials, and 2 to 4% with semicore ones, which free the next s and p shells. With either they were about 4% too small at O, and 3% too large at H. In four cells of amorphous InGaZnO₄, semicore potentials raised In's by 10%, Ga's by 9% and Zn's by 4%. No value here is corrected for that. In five defects' cells with the usual potentials, a cutoff of 600 eV or four k-points moved an element's in r²SCAN by under 1% on average. No larger cell was tried, and no second code has repeated a film.", "lab_check": "Against seven measured couplings of Zn, Ga and O in crystalline oxides and hydroxides, r²SCAN's median miss was 20%, which misses our bar of 15%, LAK's 20% and HSE06's 18%. r²SCAN's were 20 to 26% too small at three Ga, 43% at the one Zn, and up to 17% too large at three O. With semicore potentials, which we tried afterwards, its median miss was 18%. We found none at In or H, or in a film.", "series": "Quadrupole couplings: added H atoms in amorphous In–Ga–Zn oxide (In:Ga:Zn = 2:2:1)", "cell": {"name": "cell 7, site 144", "atoms_with_no_defect": "In28 Ga28 Zn14 O98", "side_Å": 12.85, "film's_density_g/cm³": 5.88}, "charge": "−1", "hydrogen_is": "a hydroxyl", "atoms_within_4_Å_of_the_defect_or_described_below,_by_their_numbers_in_this_cell,_xyz_in_Å": "H 168: 0.00 0.00 0.00; O 144: 0.70 0.40 0.63; O 160: -1.07 -0.91 -0.49; In 22: -1.06 0.84 2.07; In 11: 2.24 -1.34 0.56; O 152: -2.15 1.62 0.08; Ga 55: -1.07 -2.49 0.55; In 18: -0.13 -1.72 -2.20; In 4: 2.08 2.02 0.04; O 74: 0.57 -2.51 1.50; O 110: 1.01 2.50 -1.57; In 5: -1.02 2.68 -1.38; O 123: 2.05 -1.87 -1.66; In 26: -2.94 0.08 -1.36; O 76: -1.74 1.16 -2.61; O 118: 3.35 0.31 -0.37; O 125: 0.59 0.61 3.38; O 136: 0.47 -0.41 -3.63; O 130: -0.75 -3.50 -0.98; Zn 68: 0.92 -1.47 3.35; O 132: 2.67 -0.88 2.58; In 19: -3.23 -0.65 2.92", "about_this_form": ["The perfect film here is a lower form of the cell, to which the search for this defect led.", "Its H is bonded as at charge +1, and metals nearby trap the two further electrons. Except in Ga-rich films with no In, such forms nearly always lie over their site's form at +1 in HSE06, even with the Fermi level at the conduction edge."], "nuclei": [{"nucleus": "²H of atom 168", "is": "a hydroxyl's H", "neighbours_(and_how_many_O_each_metal_has)": "nearest O at 1.021 and 1.49 Å; its O has In at 2.20 Å (5 O), In at 2.32 Å (4 O), In at 2.33 Å (6 O)", "C_Q_MHz": {"r²SCAN": 0.149, "LAK": 0.144, "HSE06": 0.149}, "η": {"r²SCAN": 0.1, "LAK": 0.11, "HSE06": 0.1}}, {"nucleus": "¹⁷O of atom 144", "is": "a hydroxyl's O", "neighbours_(and_how_many_O_each_metal_has)": "In at 2.20 Å (5 O), In at 2.32 Å (4 O), In at 2.33 Å (6 O); H at 1.021 Å", "from_the_defect_Å": 1.02, "in_the_perfect_film": "In at 2.22 Å (5 O), In at 2.23 Å (6 O), In at 2.29 Å (5 O), In at 2.44 Å (6 O)", "moved_from_there_Å": 0.64, "in_the_perfect_film_in_r²SCAN": {"C_Q_MHz": -2.92, "η": 0.59}, "C_Q_MHz": {"r²SCAN": 3.04, "LAK": -3.18, "HSE06": 3.11}, "η": {"r²SCAN": 0.93, "LAK": 0.95, "HSE06": 0.9}}, {"nucleus": "¹¹⁵In of atom 19", "is": "a metal with a share of the trapped electrons", "neighbours": "O at 2.13, 2.22 and 2.32 Å; nearest metal In at 2.77 Å", "from_the_defect_Å": 4.4, "in_the_perfect_film": "O at 2.05, 2.05, 2.07 and 2.23 Å; nearest metal Ga at 3.18 Å", "moved_from_there_Å": 0.33, "s_electrons_gained_in_r²SCAN": 0.14, "in_the_perfect_film_in_r²SCAN": {"C_Q_MHz": 325, "η": 0.39}, "C_Q_MHz": {"r²SCAN": -326, "LAK": -336, "HSE06": -342}, "η": {"r²SCAN": 0.45, "LAK": 0.43, "HSE06": 0.46}}, {"nucleus": "¹¹⁵In of atom 22", "is": "a metal with a share of the trapped electrons", "neighbours": "O at 2.10, 2.12, 2.32 and 2.40 Å; nearest metal In at 2.77 Å", "from_the_defect_Å": 2.47, "in_the_perfect_film": "O at 2.09, 2.10, 2.11, 2.22 and 2.28 Å; nearest metal Zn at 2.97 Å", "moved_from_there_Å": 0.54, "s_electrons_gained_in_r²SCAN": 0.12, "in_the_perfect_film_in_r²SCAN": {"C_Q_MHz": 183, "η": 0.35}, "C_Q_MHz": {"r²SCAN": -233, "LAK": -249, "HSE06": -247}, "η": {"r²SCAN": 1.0, "LAK": 0.92, "HSE06": 0.99}}], "other_atoms_within_4_Å": {"columns": "the atom (and its neighbours), its distance from the defect in Å, C_Q in MHz in the perfect film in r²SCAN, the same here in r²SCAN, LAK and HSE06, and η here in r²SCAN", "rows": ["O 160 (In2Ga) 1.49 5.94 3.28 3.13 3.40 0.84", "In 11 (6 O) 2.67 166 97 94 103 0.31", "O 152 (In3Zn) 2.70 -2.02 1.87 1.61 2.06 0.37", "Ga 55 (4 O) 2.77 10.4 -17.9 -18.1 -18.8 0.33", "In 18 (5 O, was 6 O) 2.80 -440 311 308 327 0.81", "In 4 (5 O) 2.90 -293 -345 -341 -367 0.45", "O 74 (InGaZn2) 2.98 1.87 2.38 2.18 2.54 0.46", "O 110 (In2Zn) 3.12 5.94 5.89 5.36 6.18 0.22", "In 5 (5 O) 3.19 153 -68 -67 -74 0.83", "O 123 (In2GaZn) 3.23 2.58 2.57 2.50 2.58 0.61", "In 26 (6 O, was 5 O) 3.24 -275 -305 -303 -320 0.44", "O 76 (In3, was In4) 3.34 -2.29 5.07 4.60 5.37 0.48", "O 118 (In3Zn) 3.38 -2.15 -2.28 -2.11 -2.45 0.34", "O 125 (InGa2Zn) 3.49 -2.98 2.09 1.91 2.22 0.79", "O 136 (In2Ga) 3.68 4.90 5.13 4.75 5.38 0.74", "O 130 (InGa2Zn, was InGa2) 3.71 6.21 -2.54 -2.42 -2.63 0.88", "Zn 68 (5 O) 3.77 -26.2 -29.7 -30.0 -30.5 0.63", "O 132 (In2GaZn) 3.82 3.23 -3.31 -3.14 -3.44 0.88"]}, "run_times": ["r²SCAN ground state, with core levels and field gradients, in VASP, 2 runs (168 to 169 atoms): 706 to 1,008 s each on 16 vCPUs (Intel Xeon).", "LAK ground state, with core levels and field gradients, in VASP (169 atoms): 817 s on 16 vCPUs (AMD EPYC).", "HSE06 ground state, with core levels and field gradients, in VASP (169 atoms): 3,801 s on 16 vCPUs (AMD EPYC)."]}